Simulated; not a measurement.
{"formula": "Mg2NiIr5B2", "space_group": "P4/mbm", "property": "surface energy and work function", "of": {"face": "(1 1 0)", "terminations": ["2 Ni, with MgIr2 at 0.95 Å beneath it as cut", "MgIr2, with B at 0.67 Å beneath it as cut"]}, "method": {"name": "r²SCAN on a slab", "program": "dft", "known_error": "In our r²SCAN tests on four faces of Fe and Ni, work functions were 0.25 to 1.0 eV too low, and Fe's mean surface energy matched measurement; other magnets' are untested."}, "notes": ["The slab was started in the crystal's magnetic order, and no other was tried at the face.", "The surface stress is rough: in our test on one face of a metal, it went from 0.8 to 1.9 N/m with the mesh and the thickness.", "The moments are sizes, for each element's outermost atoms, however deep those lie. Each is within a sphere whose radius is about 0.4 of its atom's shortest bond, so a change in that bond at the face changes the value by that alone.", "The cut breaks 20.9 Mg–Ir (2.79 Å), 20.9 Ni–Ir (2.55 Å), 10.4 Ir–Ir (2.96 Å) and 5.2 Mg–B (2.59 Å) bonds per nm², for the two new faces together.", "The slab's two sides differ, so its energy and stress are their means, and any pair of numbers is in the order of the terminations.", "The slab is bare and stoichiometric. A learned potential (PET-OMat) chose its cut and starting positions, from which r²SCAN relaxed it, with its middle held. A reconstruction may have been missed, and no other thickness was tried.", "The values leave out spin–orbit coupling.", "The remaining notes are on the crystal's structure and ground state.", "r²SCAN can give a metal moments that are too large, or that the real one lacks, and can choose the wrong order."], "caution": "Some of these results are doubtful; see the notes after them.", "structure": {"cell": {"a": 9.326, "c": 2.904}, "sites": [["Mg", "4g", 0.1765, 0.6765, 0], ["Ni", "2a", 0, 0, 0], ["Ir", "2c", 0, 0.5, 0.5], ["Ir", "8j", 0.071, 0.2128, 0.5], ["B", "4g", 0.3729, 0.8729, 0]], "relaxed_in": "r²SCAN", "starting_structure": "a calculated one from the Materials Project", "slab": {"atoms": 40, "thickness_A": 13.2, "surface_cell": {"a": 2.9, "b": 13.19, "gamma": 90.0}}}, "values": {"mean_surface_energy_J_per_m2": 2.2, "work_function_eV": [4.36, 4.83], "mean_tensile_surface_stress_averaged_over_directions_N_per_m": 2.7, "outer_atoms_move_out_from_slab_middle_A": [{"Ni": -0.03}, {"Mg": -0.12, "Ir": -0.22}], "moment_within_spheres_of_topmost_atoms_μB": [{"Ni": 1.13}, {"Ni": 0.86}], "their_moment_within_spheres_in_the_crystal_μB": [{"Ni": 0.83}, {"Ni": 0.83}]}, "ground_state": {"method": "r²SCAN", "program": "dft", "energy_above_hull_meV_per_atom": 0, "magnetic_order": "antiferromagnetic", "kind_of_order_is_decided_in_this_method": false}, "notes_on_the_results": {"notes": ["The final run, on a finer mesh than the relaxation's, leaves forces of up to 0.10 eV/Å, so the moves are rough.", "Another cut of this face gives 2.16 J/m².", "The remaining notes are on the crystal's structure and ground state.", "The magnetic order is undecided, since the lowest states are too close to rank with confidence."]}, "run_times": {"this_property": ["The learned potential PET-OMat, first guess at the structure, which DFT may not use (40 atoms): 9 s on 4 vCPUs (AMD EPYC).", "The learned potential PET-OMat, screening and relaxations of candidate slabs, 3 runs (at most 96 atoms): from 44 s (1 face) to 1.8 min (3 faces) on 16 vCPUs (Intel Xeon), summing to 3.4 min.", "r²SCAN relaxation in a fixed cell, 5 runs (spin-polarised, cell with vacuum): from 3.1 min (40 atoms, 39 k-points, 5 steps) to 16 min (80 atoms, 26 k-points, 7 steps) on 16 vCPUs (Intel Xeon), summing to 49 min.", "r²SCAN single point, 8 runs (spin-polarised): from 2.7 min (40 atoms, 399 k-points) to 13 min (80 atoms, 38 k-points, cell with vacuum) on 16 vCPUs (Intel Xeon), summing to 49 min.", "Together these used 27 vCPU-hours.", "These runs were for 5 cuts of its faces together."]}}